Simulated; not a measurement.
{"material": "amorphous SiO₂/largely crystalline HfO₂ with an oxide layer of 75% Dy and 25% B", "family": "dipole layers between amorphous silica and largely crystalline hafnia", "design": {"dopant": "Dy", "codopant": "B", "share": 25}, "added_cations_1e14_per_cm2": {"B": 1.81, "Dy": 5.44}, "method": "Learned potentials made this structure. NEP89 quenched the two films, and PET-MAD relaxed them, and then, with every mass set to 25 u, melted the middle of the stack at 5000 K, held it at 3200 K for 4.5 ps, cooled it to 1400 K in 9 ps and then to 100 K, and relaxed it. r²SCAN in our DFT code at 500 eV (PAW, Γ point, dipole correction) then relaxed it for up to 12 steps, towards 0.12 eV/Å. Atoms tagged 0 stayed where the potentials put them, and those tagged 2 moved as one body. The undoped stacks' and crystalline oxides' values were calculated beforehand in our DFT code, with the same PAW files. A threshold shift is the vacuum step of a blank, which is the same stack with a layer of HfO₂, less this stack's. The learned potential is poor for open 4f shells, so it melted Y in place of Dy, and only the DFT relaxation tells the two apart. There Dy is trivalent, with its 4f electrons held in the core, so their levels are left out of the gap.", "check_against_measurements": "This method missed its check: for six elements, differences between mean shifts were 0.32 V off, where 0.25 was allowed and predicting no change gives 0.44. That supports a large change's direction, and not its size. The other quantities are unchecked. No measured shift was compared for B. Measured with Dy alone, in other stacks: about −0.25 V from a 1 nm cap, of which an unknown share reached the interface (Van Elshocht et al., Journal of Vacuum Science and Technology B 27, 209, 2009).", "limits": "There is no silicon channel, gate metal or fixed charge, and the layer was put at the interface by hand. The potentials have no explicit long-range electrostatics. PET-MAD's energies favour large dipoles more than r²SCAN's do, so it probably exaggerates differences between layers. The slab's free faces can set its gap. The melt's height is fixed by an assumed volume for each oxide, which the added thickness mostly repeats.", "note": "This is one small glass. Its step scatters from glass to glass by 0.6 to 1.2 V, depending on the layer, so only the mean of many is a prediction. A state's shares are as our DFT code divides it among the atoms, and another division would give other shares.", "caution": "Some of these results are doubtful; see the notes after them.", "zero_of_the_shifts": "The blank only adds HfO₂ to HfO₂, which should shift nothing, yet its vacuum step lies 0.26 ± 0.05 V from that of the stack with no layer, for an unknown cause. So the zero of these shifts is unsure by about that much, and those from the blank were mostly more negative than the measured ones. This layer's mean shift is negative from the blank and positive from the stack with no layer, so the calculation doesn't show which way it moves a threshold.", "threshold_shift_of_all_cells_V": {"mean": -0.259, "standard_error": 0.069, "cells": 128, "mean_from_the_stack_with_no_layer": 0.006}, "r2SCAN": {"vacuum_step_hafnia_less_silica_eV": -1.79, "slab_gap_eV": 4.066, "highest_filled_state_shares": {"Si": 0.01, "O": 0.95, "Hf": 0.01, "B": 0.0, "Dy": 0.03}, "lowest_empty_state_shares": {"Si": 0.0, "O": 0.39, "Hf": 0.61, "B": 0.0, "Dy": 0.0}, "threshold_shift_V": 0.311, "largest_force_left_eV_per_angstrom": 1.783, "dopants": {"B": {"effective_coordination_number": 3.43, "oxygen_bond_angstrom": 1.414, "share_of_its_oxygens_on_Si": 0.57, "share_of_its_oxygens_on_Hf": 0.43}, "Dy": {"effective_coordination_number": 5.39, "oxygen_bond_angstrom": 2.282, "share_of_its_oxygens_on_Si": 0.37, "share_of_its_oxygens_on_Hf": 0.7}}, "Si_O_Si_bridges": 40, "oxygens_on_one_Si": 16, "O_O_bonds": 0}, "structure_from_the_learned_potentials": {"cell_angstrom": [10.5, 10.5, 29.0], "elements": "Si O Si O O O O O O Si O O Si O O O Si O O O Si O O O Si O O O O O Si O Si Si Si Si Si Si O O O O O Si Si O O O Si O O Si O Si Si O O Si O Si O O O O Si O O O O O Si O O Hf O O O O O O O O Hf Hf O Hf O O Hf O O O O O O O O O Hf Hf Hf Hf Hf Hf Hf O Hf O O O O O Hf Hf Hf Hf O O O Hf O O O Hf O O O Hf O O O O O Hf Hf O O O O Hf O Hf O O O O B O Dy Dy Dy O O B Dy O O O O O O Dy Dy O", "tags": "00101001100001000111111100000101000011100011011011010110011001000110111021122122111211212121211222121211122111121121221122221122221212211212122111111111111111111111", "positions_angstrom": [[4.132, 8.754, 5.885], [2.688, 8.373, 5.183], [7.362, 10.105, 12.283], [7.721, 10.191, 6.246], [5.869, 9.896, 11.71], [3.812, 10.216, 6.493], [1.936, 1.716, 6.004], [3.947, 2.936, 10.118], [3.724, 0.346, 10.634], [5.612, 3.394, 6.597], [0.353, 2.418, 8.093], [10.269, 0.332, 6.599], [8.254, 7.881, 8.42], [9.104, 2.924, 10.241], [8.756, 3.938, 7.856], [3.432, 5.638, 8.303], [9.342, 2.672, 8.687], [2.023, 1.332, 12.848], [0.469, 5.004, 13.362], [6.522, 2.517, 10.521], [2.553, 7.06, 11.281], [5.557, 4.916, 10.483], [4.614, 1.481, 12.882], [1.624, 6.242, 10.159], [0.407, 1.832, 6.555], [3.043, 1.366, 8.273], [9.001, 9.326, 8.403], [4.945, 4.82, 6.174], [0.233, 7.231, 5.505], [10.168, 7.16, 14.418], [9.237, 6.753, 5.943], [3.256, 7.906, 10.017], [8.638, 3.799, 6.229], [2.546, 6.866, 8.928], [3.883, 5.871, 6.748], [1.753, 7.31, 6.03], [9.586, 5.909, 13.578], [4.442, 0.035, 12.062], [3.577, 9.554, 12.99], [9.83, 2.774, 5.728], [2.514, 5.866, 5.853], [5.71, 3.415, 8.201], [7.994, 3.081, 12.678], [3.291, 2.05, 13.646], [7.04, 8.724, 6.027], [5.351, 4.68, 13.236], [7.278, 10.458, 13.842], [8.46, 1.379, 8.209], [5.443, 3.452, 9.798], [0.098, 4.816, 19.1], [4.424, 7.41, 6.773], [7.838, 7.268, 11.499], [5.634, 8.903, 5.223], [5.254, 5.633, 11.898], [7.96, 2.327, 11.253], [9.16, 6.843, 7.566], [8.917, 5.226, 5.515], [3.075, 1.603, 9.864], [7.958, 7.295, 9.883], [3.354, 1.25, 6.704], [6.888, 8.104, 7.549], [8.926, 6.268, 12.146], [7.098, 3.296, 5.932], [4.581, 2.198, 6.193], [8.854, 0.055, 7.359], [1.714, 7.598, 12.558], [3.734, 5.702, 14.756], [1.863, 7.658, 7.65], [6.358, 6.814, 12.008], [3.732, 6.179, 11.96], [1.349, 8.568, 19.191], [8.114, 7.74, 5.28], [9.192, 1.592, 23.762], [4.232, 2.071, 16.637], [2.912, 3.418, 17.855], [6.383, 1.59, 23.813], [9.193, 5.095, 23.76], [8.794, 7.211, 17.943], [1.453, 3.341, 22.001], [3.948, 8.591, 23.764], [1.966, 8.078, 15.314], [8.507, 2.084, 15.271], [7.177, 8.649, 18.265], [10.487, 10.339, 23.389], [3.061, 1.388, 15.109], [4.044, 3.278, 19.658], [3.943, 1.597, 23.758], [5.346, 1.692, 20.04], [7.82, 1.592, 22.29], [5.323, 4.956, 19.908], [3.984, 6.84, 21.804], [0.081, 1.63, 19.55], [9.199, 8.593, 23.763], [6.769, 8.764, 16.313], [3.506, 6.35, 17.795], [3.94, 5.095, 23.764], [6.382, 5.09, 23.814], [3.978, 3.348, 21.804], [6.764, 1.497, 18.57], [5.237, 6.842, 23.389], [4.252, 6.558, 19.658], [2.572, 5.093, 22.288], [9.462, 3.228, 19.709], [9.604, 6.75, 19.716], [1.839, 5.134, 17.979], [6.703, 3.342, 22.0], [10.49, 6.842, 23.385], [1.143, 5.512, 16.174], [8.687, 4.904, 14.455], [8.195, 8.522, 20.116], [2.824, 1.662, 20.229], [9.229, 3.34, 21.806], [7.951, 0.163, 15.65], [9.628, 10.428, 19.674], [7.82, 5.092, 22.289], [1.793, 6.244, 14.42], [9.232, 10.34, 21.805], [1.133, 5.092, 23.811], [2.884, 8.657, 19.84], [4.055, 0.125, 19.657], [1.133, 1.591, 23.817], [6.389, 8.593, 23.815], [6.706, 10.341, 21.997], [5.232, 3.342, 23.387], [8.249, 5.2, 20.116], [6.434, 5.41, 16.215], [6.708, 6.843, 22.003], [5.24, 10.34, 23.388], [1.456, 10.342, 22.001], [3.983, 10.338, 21.806], [0.696, 9.645, 18.19], [9.233, 6.843, 21.803], [8.108, 1.451, 20.199], [2.575, 8.593, 22.29], [2.569, 1.592, 22.29], [3.642, 0.617, 17.831], [2.771, 5.108, 20.062], [1.459, 6.844, 21.995], [5.878, 9.979, 19.016], [10.483, 3.34, 23.39], [8.111, 3.108, 18.252], [7.824, 8.592, 22.291], [1.139, 8.59, 23.812], [5.839, 7.134, 18.478], [0.232, 8.601, 20.372], [9.764, 9.838, 15.437], [1.134, 1.678, 11.789], [3.093, 3.67, 13.556], [10.421, 8.072, 16.426], [9.886, 2.988, 13.858], [6.909, 3.672, 14.7], [1.594, 1.834, 10.516], [8.332, 10.461, 18.003], [4.187, 4.403, 14.214], [1.657, 9.528, 13.755], [1.015, 7.106, 18.548], [10.386, 1.735, 12.214], [8.1, 0.724, 11.403], [6.182, 1.233, 16.561], [4.747, 3.497, 15.2], [5.455, 3.14, 18.075], [5.109, 6.978, 16.176], [6.861, 4.944, 18.282], [8.184, 8.729, 12.072]]}, "structure_after_r2SCAN": {"cell_angstrom": [10.5, 10.5, 29.0], "elements": "Si O Si O O O O O O Si O O Si O O O Si O O O Si O O O Si O O O O O Si O Si Si Si Si Si Si O O O O O Si Si O O O Si O O Si O Si Si O O Si O Si O O O O Si O O O O O Si O O Hf O O O O O O O O Hf Hf O Hf O O Hf O O O O O O O O O Hf Hf Hf Hf Hf Hf Hf O Hf O O O O O Hf Hf Hf Hf O O O Hf O O O Hf O O O Hf O O O O O Hf Hf O O O O Hf O Hf O O O O B O Dy Dy Dy O O B Dy O O O O O O Dy Dy O", "tags": "00101001100001000111111100000101000011100011011011010110011001000110111021122122111211212121211222121211122111121121221122221122221212211212122111111111111111111111", "positions_angstrom": [[4.132, 8.754, 5.885], [2.688, 8.373, 5.183], [7.335, 10.211, 12.411], [7.721, 10.191, 6.246], [5.716, 9.946, 12.377], [3.812, 10.216, 6.493], [1.936, 1.716, 6.004], [3.915, 3.092, 10.072], [4.23, 0.507, 10.5], [5.612, 3.394, 6.597], [0.353, 2.418, 8.093], [10.269, 0.332, 6.599], [8.254, 7.881, 8.42], [9.191, 2.823, 10.276], [8.756, 3.938, 7.856], [3.432, 5.638, 8.303], [9.342, 2.672, 8.687], [1.952, 2.303, 12.92], [0.843, 5.204, 13.265], [6.545, 2.837, 10.586], [2.664, 7.047, 11.223], [5.491, 5.131, 10.369], [4.529, 1.832, 12.803], [1.722, 6.172, 10.174], [0.407, 1.832, 6.555], [3.043, 1.366, 8.273], [9.001, 9.326, 8.403], [4.945, 4.82, 6.174], [0.233, 7.231, 5.505], [10.383, 7.372, 14.348], [9.237, 6.753, 5.943], [3.309, 7.909, 9.963], [8.638, 3.799, 6.229], [2.546, 6.866, 8.928], [3.883, 5.871, 6.748], [1.753, 7.31, 6.03], [9.946, 6.062, 13.519], [4.346, 0.315, 12.139], [3.019, 10.199, 12.762], [9.83, 2.774, 5.728], [2.514, 5.866, 5.853], [5.71, 3.415, 8.201], [8.272, 3.016, 12.684], [3.376, 2.568, 13.677], [7.04, 8.724, 6.027], [5.709, 4.825, 13.143], [7.717, 10.708, 13.882], [8.46, 1.379, 8.209], [5.412, 3.622, 9.776], [0.746, 5.122, 19.018], [4.424, 7.41, 6.773], [7.998, 7.384, 11.51], [5.634, 8.903, 5.223], [5.42, 5.775, 11.855], [7.924, 2.376, 11.242], [9.16, 6.843, 7.566], [8.917, 5.226, 5.515], [3.243, 1.626, 9.847], [8.06, 7.33, 9.898], [3.354, 1.25, 6.704], [6.888, 8.104, 7.549], [9.15, 6.444, 12.141], [7.098, 3.296, 5.932], [4.581, 2.198, 6.193], [8.854, 0.055, 7.359], [1.789, 7.601, 12.426], [4.371, 6.118, 14.753], [1.863, 7.658, 7.65], [6.503, 6.956, 11.943], [3.883, 6.336, 12.053], [1.963, 8.882, 19.093], [8.114, 7.74, 5.28], [9.857, 1.916, 23.659], [4.7, 2.419, 16.568], [3.516, 3.722, 17.791], [7.048, 1.914, 23.709], [9.858, 5.418, 23.656], [9.351, 7.41, 17.898], [2.118, 3.665, 21.897], [4.613, 8.915, 23.66], [2.261, 8.219, 14.974], [9.213, 2.238, 15.205], [7.795, 8.942, 18.214], [11.152, 10.663, 23.286], [3.323, 1.994, 15.174], [4.703, 3.613, 19.569], [4.608, 1.921, 23.655], [5.994, 2.016, 19.93], [8.486, 1.916, 22.186], [5.966, 5.297, 19.821], [4.649, 7.164, 21.7], [0.731, 1.935, 19.504], [9.864, 8.917, 23.659], [7.351, 9.07, 16.272], [4.122, 6.661, 17.707], [4.605, 5.419, 23.66], [7.047, 5.414, 23.71], [4.643, 3.672, 21.7], [7.379, 1.849, 18.44], [5.902, 7.165, 23.286], [4.861, 6.877, 19.561], [3.237, 5.416, 22.184], [10.101, 3.526, 19.596], [10.255, 7.04, 19.63], [2.462, 5.434, 17.866], [7.368, 3.666, 21.896], [11.155, 7.165, 23.281], [1.682, 5.796, 16.086], [9.118, 4.936, 14.329], [8.853, 8.862, 20.018], [3.489, 1.986, 20.124], [9.894, 3.664, 21.702], [8.494, 0.352, 15.64], [10.266, 10.734, 19.553], [8.485, 5.416, 22.185], [2.368, 6.369, 14.24], [9.897, 10.664, 21.702], [1.799, 5.416, 23.707], [3.518, 8.972, 19.698], [4.699, 0.444, 19.551], [1.798, 1.914, 23.713], [7.054, 8.917, 23.711], [7.372, 10.664, 21.894], [5.898, 3.666, 23.284], [8.909, 5.497, 20.047], [7.05, 5.691, 16.153], [7.373, 7.167, 21.899], [5.905, 10.664, 23.284], [2.121, 10.666, 21.897], [4.648, 10.662, 21.703], [1.268, 9.952, 18.115], [9.898, 7.167, 21.699], [8.743, 1.784, 20.08], [3.24, 8.917, 22.186], [3.234, 1.916, 22.186], [4.288, 0.868, 17.722], [3.407, 5.429, 19.968], [2.124, 7.167, 21.892], [6.52, 10.306, 18.931], [11.148, 3.664, 23.286], [8.745, 3.436, 18.133], [8.49, 8.916, 22.187], [1.805, 8.914, 23.709], [6.452, 7.46, 18.415], [0.882, 8.901, 20.3], [10.227, 9.916, 15.432], [1.374, 1.479, 11.907], [3.443, 4.216, 13.744], [11.049, 8.095, 16.356], [10.311, 3.045, 13.579], [7.435, 3.709, 14.814], [1.798, 1.515, 10.614], [8.926, 10.774, 17.898], [4.716, 4.766, 14.251], [1.091, 9.426, 13.407], [1.636, 7.415, 18.435], [10.775, 0.94, 12.388], [7.804, 0.777, 11.298], [6.794, 1.663, 16.407], [5.275, 3.854, 15.21], [6.064, 3.48, 17.975], [5.725, 7.267, 16.118], [7.507, 5.285, 18.209], [8.205, 8.872, 12.076]]}, "notes_on_the_results": {"known_limit": "Where our DFT code holds a lanthanide's 4f shell in the core, it uses pslibrary's PAW files with an added f projector. That projector was set by agreement with VASP, so a repeat in VASP isn't wholly independent. "}, "run_times": ["melt and quench of 2 cells with the learned potential PET-MAD, 64 runs (164 atoms): 3,274 to 5,510 s each on 4 vCPUs (AMD EPYC).", "r²SCAN relaxation in our DFT code, 128 runs (164 atoms): 138 to 979 s each on 16 vCPUs (AMD EPYC, Intel Xeon).", "HSE06 single point in our DFT code, 4 runs (164 atoms): 504 to 807 s each on 16 vCPUs (AMD EPYC)."]}